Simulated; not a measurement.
{"formula": "Cr2VTe4", "space_group": "Cm", "property": "magnetic ground state among collinear orders", "method": {"name": "r²SCAN", "program": "dft", "known_error": "On metals of V to Ni other than oxides and halides in our tests, it told rightly whether a magnet has a net moment or is an antiferromagnet in 82 of 96, made strong magnets' net moments 14% too large on average, and gave moments to 13 of 22 that have no magnetic order. Its competing phases and elements may have used any of our builds. Put on one zero, their energies agreed within 0.13 meV per atom in nine of ten, but about one magnetic run in fifty ended in another state."}, "notes": ["The moments are spins alone, and a site's is that within a sphere whose radius is about 0.4 of its atom's shortest bond.", "A label such as Cr1 counts that element's sites, in the structure's order.", "The values with spin–orbit coupling rest on a further run, with no atom moved and the spins started along c. All the others leave it out.", "The polarisation is averaged over about 0.1 eV.", "Moments that are too large can reverse the polarisation's sign, as they do in iron.", "In our tests r²SCAN made most magnetic metals' net moments too large, a few by over half. A weak moment can be several times too large, and even a large one may not be real."], "caution": "Some of these results are doubtful; see the notes after them.", "values": {"magnetic_order": "ferromagnetic", "kind_of_order_is_decided_in_this_method": true, "net_moment_μB_per_formula_unit": 9.0, "magnetisation_T": 0.6, "site_moments_μB": {"Cr1": 3.36, "Cr2": 3.49, "V": 2.31, "Te1": -0.19, "Te2": -0.2, "Te3": -0.2, "Te4": -0.18}, "spin_polarisation_at_fermi_level_percent": 97, "with_spin_orbit": {"sizes_of_spin_moments_μB": {"Cr": {"from": 3.37, "to": 3.5}, "V": 2.32, "Te": 0.19}, "net_spin_moment_μB_per_formula_unit": 9.07}, "without_it_on_the_same_k_points": {"sizes_of_spin_moments_μB": {"Cr": {"from": 3.36, "to": 3.49}, "V": 2.31, "Te": 0.19}, "net_spin_moment_μB_per_formula_unit": 9.01}, "list_of_orders": [{"order": "parallel spins", "energy_meV_per_magnetic_atom": 0}, {"order": "spins opposed in none of the Cr1–Cr2 pairs at 3.29 Å, none of the Cr2–V pairs at 3.30 Å, none of the Cr1–V pairs at 3.75 Å, all at 4.30 Å, none of the Cr1–Cr2 pairs at 5.18 Å and none of the Cr2–V pairs at 5.18 Å", "energy_meV_per_magnetic_atom": 52}, {"order": "spins opposed in none of the Cr1–Cr2 pairs at 3.29 Å, all of the Cr2–V pairs at 3.30 Å, none of the Cr1–V pairs at 3.75 Å, none at 4.30 Å, none of the Cr1–Cr2 pairs at 5.18 Å and all of the Cr2–V pairs at 5.18 Å", "energy_meV_per_magnetic_atom": 55}, {"order": "spins opposed in all of the Cr1–Cr2 pairs at 3.29 Å, none of the Cr2–V pairs at 3.30 Å, none of the Cr1–V pairs at 3.75 Å, none at 4.30 Å, all of the Cr1–Cr2 pairs at 5.18 Å and none of the Cr2–V pairs at 5.18 Å", "energy_meV_per_magnetic_atom": 68}, {"order": "Cr opposed to V (spins opposed in none of the Cr1–Cr2 pairs at 3.29 Å, all of the Cr2–V pairs at 3.30 Å, all of the Cr1–V pairs at 3.75 Å, all at 4.30 Å, none of the Cr1–Cr2 pairs at 5.18 Å and all of the Cr2–V pairs at 5.18 Å)", "energy_meV_per_magnetic_atom": 83}]}, "structure": {"cell": {"a": 14.161, "b": 3.997, "c": 6.952, "beta": 117.6}, "sites": [["Cr", "2a", 0, 0, 0], ["Cr", "2a", 0.2618, 0, 0.2809], ["V", "2a", 0.5236, 0, 0.5677], ["Te", "2a", 0.1419, 0, 0.8324], ["Te", "2a", 0.3798, 0, 0.7339], ["Te", "2a", 0.6275, 0, 0.306], ["Te", "2a", 0.8954, 0, 0.2581]], "relaxed_in": "r²SCAN", "starting_structure": "a calculated one from the Alexandria database"}, "ground_state": {"method": "r²SCAN", "program": "dft", "energy_above_hull_meV_per_atom": 21}, "notes_on_the_results": {"notes": ["By their coarse meshes of k-points, the list's energies can be several meV off.", "Another structure of this formula, one from the Materials Project in space group C2/m, lies 19 meV per atom below the crystal.", "This is the lowest state found from 24 collinear starts. The list's distances and energies, per Cr or V atom, are from rougher runs with fewer k-points, on the structure relaxed from parallel spins. With the two compared states relaxed and with the full k-points, the best other state (spins opposed in none of the Cr1–Cr2 pairs at 3.29 Å, all of Cr2–V at 3.30 Å, none of Cr1–V at 3.75 Å, none at 4.30 Å, none of Cr1–Cr2 at 5.18 Å and all of Cr2–V at 5.18 Å) lies 40 meV per Cr or V atom higher. The list leaves out further states, from +65 up.", "The best other state, which lay at +55 meV per Cr or V atom in the rougher runs, has relaxed into a structure that differs from the ground state's by a strain of up to 3.1% and shifts of up to 0.06 Å. A start with parallel spins that is relaxed from there reaches no clearly lower form.", "It isn't a half-metal: the minority spin has a gap of 0.68 eV, but the Fermi level lies 0.14 eV below it."]}}